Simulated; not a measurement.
{"formula": "Sc2Mo3O12", "space_group": "Pbcn", "property": "point defect", "of": {"defect": "O vacancy", "site": ["O", "8d", 0.2386, 0.3226, 0.4859]}, "method": {"name": "r²SCAN supercell at one k-point, searched from several starting structures in PBEsol, corrected for its size, and set against HSE06's band edges", "program": "VASP 6.6.1, with our DFT code for the band edges and the permittivity, and pydefect 0.10.1 for the correction", "known_error": "Seven anion vacancies' levels were 0.6 eV from measured ones on average; formation energies were 0.5 eV off for Schottky and Frenkel pairs, nearly all in halides, and a like calculation of neutral oxygen vacancies was 0.8 eV off."}, "notes": ["Charges from +2 to 0 were calculated, in a supercell of 68 atoms whose images lie 9.6 Å apart. There, at one mean-value k-point, away from Γ, VASP relaxed ten defect structures with PBEsol, and then, with r²SCAN, the best at each charge that the defect held. A relaxation stops, often at its first step in the second functional, once it is predicted to gain under 4 meV more in the first or 8 meV in the second, and that gain is counted. One that runs out of steps may have up to 50 meV left. The size correction (after Kumagai and Oba) uses a static permittivity of 8.4 to 9.1 by axis. Of three sites it is on the one that is lowest at a charge of +2, by 0.29 and 0.60 eV in PBEsol. Its other charges were started only there, and on another site its levels may differ. Of the six sites that O has, only three were calculated.", "The remaining notes are on the crystal's structure and ground state.", "In a wide-gap oxide of Ti, V, Nb, Ta, Mo or W, the gap in r²SCAN is typically 0 to 15% below the measured edge of absorption, by our tests."], "caution": "Some of these results are doubtful; see the notes after them.", "values": {"host_band_gap_eV": 5.14, "stable_charges": [2, 1, 0], "further_charges_may_be_stable": true, "transition_levels": [{"charges": "+2/+1", "above_valence_band_eV": 3.51, "below_conduction_band_eV": 1.63}, {"charges": "+1/0", "above_valence_band_eV": 3.98, "below_conduction_band_eV": 1.16}], "formation_energy_with_fermi_level_at_valence_band_top_eV": {"+2": -4.54, "+1": -1.03, "0": 2.95}, "formation_energy_with_fermi_level_in_mid_gap_eV": 0.6, "growth_for_these_energies": {"favours_the_defect": "most", "chemical_potentials_from_elements_at_0_K_eV": {"O": -2.36}, "in_equilibrium_with": ["solid MoO₂ from the Materials Project", "solid Sc₂O₃ from the Materials Project"]}, "opposite_growth": {"chemical_potentials_from_elements_at_0_K_eV": {"O": -1.1}, "in_equilibrium_with": ["O₂ gas at 1000 K and 1 bar"], "adds_to_formation_energy_eV": 1.26}, "unpaired_electrons": {"+2": 0, "+1": 1, "0": 0}, "capture_of_a_carrier": {"charge_before": 1, "captures": "hole", "zero_phonon_line_eV": 3.51, "relaxation_energy_eV": 0.98, "mean_phonon_energy_meV": 83, "huang_rhys_factor": 11.9, "classical_barrier_to_nonradiative_capture_eV": 1.62, "emission_peak_if_radiative_eV": 2.52, "emission_width_at_300_K_eV": 0.7}}, "structure": {"cell": {"a": 13.296, "b": 9.591, "c": 9.686}, "sites": [["Sc", "8d", 0.119, 0.2492, 0.0349], ["Mo", "4c", 0, 0.9753, 0.25], ["Mo", "8d", 0.1447, 0.3968, 0.3804], ["O", "8d", 0.0275, 0.3231, 0.4225], ["O", "8d", 0.0592, 0.13, 0.8749], ["O", "8d", 0.0909, 0.0824, 0.1706], ["O", "8d", 0.1402, 0.4216, 0.9074], ["O", "8d", 0.1709, 0.3638, 0.2049], ["O", "8d", 0.2386, 0.3226, 0.4859]], "relaxed_in": "r²SCAN", "starting_structure": "a calculated one from the Materials Project"}, "ground_state": {"method": "r²SCAN", "program": "our DFT code", "energy_above_hull_meV_per_atom": 0, "magnetic_order": "none"}, "notes_on_the_results": {"notes": ["Aligned by the mean electrostatic potential, HSE06's valence-band top lies 0.69 eV below r²SCAN's, and its conduction-band bottom 0.40 eV above r²SCAN's, whose gap is 4.06 eV with the supercell's settings. Unless it is said below, a deep level stays put while those edges move, so its depth changes by that edge's shift.", "At a charge of +2, one O atom nearby moves 2.6 Å, into the empty site (so that the vacancy is then on that atom's site), and then has 1 Mo at 1.73 Å and 1 Sc at 2.26 Å. At a charge of +1, with one unpaired electron and 81% of the atoms' spin on two Mo, one O atom nearby moves 2.7 Å, into the empty site (so that the vacancy is then on that atom's site), and then has 1 Mo at 1.80 Å and 1 Sc at 2.08 Å. At a charge of 0, its nearest Mo (at first 1.76 Å away) moves about 0.15 Å inwards, and its nearest Sc (at first 2.07 Å away) moves about 0.05 Å inwards.", "At a charge of +1 the defect can capture a hole from the valence-band top, which frees 3.51 eV. The atoms then move, by 2.6 amu^½ Å in mass-weighted distance, and give 0.98 eV to phonons, so the emission peaks at 2.52 eV. Of that relaxation, 0.39 eV is the correction for the cell's size, mostly for the ions' polarisation beyond it. The motion and its forces are only those within the cell. By the forces that set off that motion, the phonons' mean energy is 83 meV, and so the Huang–Rhys factor is 12. That makes the band 0.67 eV wide at half its height in the cold, and 0.70 eV at 300 K. The two states' parabolas cross 1.6 eV up, which is the classical barrier to capture without light. Any error in HSE06's gap passes into these energies. Stiff modes rule the phonons' mean energy, so the Huang–Rhys factor is a lower bound. The hole is taken from its band's edge, though by this method it first traps itself in this crystal, by 0.63 eV, which would lower the zero-phonon line by as much. In our tests in GaN, this method's emission peaks were 0.15 to 0.9 eV too low.", "No run was made at a negative charge, since the search stops where PBEsol shows no level of the defect's own for more electrons, so such a state isn't ruled out.", "O₂ is taken as no richer than at 1000 K and 1 bar, and all else is at 0 K. With the Fermi level less than 2.27 eV above the valence-band top its energy is below zero, so it would form until it had pushed the Fermi level back.", "At a charge of +2 and +1 the vacancy has moved from the site that is named to a neighbouring one, which may be of another kind. Only the nearest neighbours are listed, so longer bonds may be left out. In such a compound of Mo, HSE06's gap may be too wide as well as too narrow, and the levels' depths err with it. The edges' error also passes into the formation energies of charged states, and of those with a shallow or localised carrier."]}, "run_times": {"this_property": ["Our DFT code, r²SCAN single point (68 atoms, 8 k-points): 30 s on 4 vCPUs (Intel Xeon 6975P-C).", "Our DFT code, HSE06 single point with band energies (68 atoms, 4 k-points, bands at 4 k-points): 8.2 min on 32 vCPUs (AMD EPYC).", "Our DFT code, r²SCAN single point with band energies (68 atoms, 3×3×3 k-mesh, bands at 4 k-points): 43 s on 4 vCPUs (AMD EPYC 9R45).", "Our DFT code, r²SCAN DFPT Γ-point phonons, permittivity and Born charges with their ground state (68 atoms, 8 k-points, further k-points of its own for the field's response): 12 s on one H100 GPU.", "pydefect, finite-size charge corrections, 10 runs: 2 to 3 s each on 4 vCPUs, summing to 24 s.", "Its runs, timed or not, include those on the perfect crystal, and any on an element, but not those behind its hull of competing phases."]}}